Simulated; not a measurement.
{"material": "amorphous SiO₂/largely crystalline HfO₂ with an oxide layer of 75% Sr and 25% Ba", "family": "dipole layers between amorphous silica and largely crystalline hafnia", "design": {"dopant": "Ba", "codopant": "Sr", "share": 75}, "added_cations_1e14_per_cm2": {"Ba": 1.81, "Sr": 5.44}, "method": "Learned potentials made this structure. NEP89 quenched the two films, and PET-MAD relaxed them, and then, with every mass set to 25 u, melted the middle of the stack at 5000 K, held it at 3200 K for 4.5 ps, cooled it to 1400 K in 9 ps and then to 100 K, and relaxed it. r²SCAN at 500 eV (PAW, Γ point, dipole correction) then relaxed it for up to 12 steps, towards 0.12 eV/Å. Atoms tagged 0 stayed where the potentials put them, and those tagged 2 moved as one body. The undoped stacks' and crystalline oxides' values were calculated beforehand in the DFT code, with the same PAW files. A threshold shift is the vacuum step of a blank, which is the same stack with a layer of HfO₂, less this stack's.", "check_against_measurements": "This method missed its check: for six elements, differences between mean shifts were 0.32 V off, where 0.25 was allowed and predicting no change gives 0.44. That supports a large change's direction, and not its size. The other quantities are unchecked. No measured shift was compared for Ba. Measured with Sr alone, in other stacks: the most negative of five caps of unknown dose (Kirsch et al., Applied Physics Letters, 2008), whose shifts were 0.25 to 0.6 V in size (Sivasubramani et al., VLSI Symposium 2007).", "limits": "There is no silicon channel, gate metal or fixed charge, and the layer was put at the interface by hand. The potentials have no explicit long-range electrostatics. PET-MAD's energies favour large dipoles more than r²SCAN's do, so it probably exaggerates differences between layers. The slab's free faces can set its gap. The melt's height is fixed by an assumed volume for each oxide, which the added thickness mostly repeats.", "note": "This is one small glass. Its step scatters from glass to glass by 0.6 to 1.2 V, depending on the layer, so only the mean of many is a prediction. A state's shares are as the DFT code divides it among the atoms, and another division would give other shares.", "zero_of_the_shifts": "The blank only adds HfO₂ to HfO₂, which should shift nothing, yet its vacuum step lies 0.26 ± 0.05 V from that of the stack with no layer, for an unknown cause. So the zero of these shifts is unsure by about that much, and those from the blank were mostly more negative than the measured ones.", "threshold_shift_of_all_cells_V": {"mean": -1.08, "standard_error": 0.088, "cells": 127, "mean_from_the_stack_with_no_layer": -0.823}, "r2SCAN": {"vacuum_step_hafnia_less_silica_eV": 0.444, "slab_gap_eV": 3.556, "highest_filled_state_shares": {"O": 0.95, "Si": 0.0, "Hf": 0.05, "Sr": 0.0, "Ba": 0.0}, "lowest_empty_state_shares": {"O": 0.68, "Si": 0.28, "Hf": 0.0, "Sr": 0.01, "Ba": 0.02}, "threshold_shift_V": -2.121, "largest_force_left_eV_per_angstrom": 0.682, "dopants": {"Ba": {"effective_coordination_number": 6.06, "oxygen_bond_angstrom": 2.674, "share_of_its_oxygens_on_Si": 0.54, "share_of_its_oxygens_on_Hf": 0.62}, "Sr": {"effective_coordination_number": 5.25, "oxygen_bond_angstrom": 2.519, "share_of_its_oxygens_on_Si": 0.41, "share_of_its_oxygens_on_Hf": 0.7}}, "Si_O_Si_bridges": 42, "oxygens_on_one_Si": 12, "O_O_bonds": 0}, "structure_from_the_learned_potentials": {"cell_angstrom": [10.5, 10.5, 29.0], "elements": "O O O O Si O O Si Si Si O O Si O O O O Si Si O O O O O Si Si O Si O O O O O Si Si Si O Si Si Si Si O O O O O O Si O O O O O O O O O O Si Si Si O O Si O O Si O O O Si O O O Hf O O Hf O O O Hf O O Hf O Hf Hf O O O O Hf Hf Hf O O O Hf Hf O O O O O O O Hf Hf Hf Hf O O Hf Hf O O O O Hf O O Hf Hf O Hf O Hf O O O Hf O O O O O O Hf O O O O O Sr O Sr Sr O O O O Sr O Sr O Ba Ba Sr O", "tags": "0100101111100111011011101001101010000000011100100110101000010000011011102121121212222122211211122112222222111111122211111211211212121212222212111111111111111111", "positions_angstrom": [[6.782, 2.084, 7.315], [8.73, 8.726, 10.6], [2.41, 1.189, 8.112], [6.141, 0.869, 5.075], [9.841, 2.689, 13.737], [6.708, 7.78, 6.343], [7.433, 6.54, 10.335], [0.128, 2.206, 10.644], [10.079, 4.872, 9.53], [9.322, 5.596, 14.01], [4.411, 5.285, 12.938], [4.824, 8.987, 5.196], [7.979, 6.825, 6.761], [4.795, 2.868, 11.576], [4.632, 5.432, 10.29], [0.563, 3.625, 9.949], [10.348, 5.186, 7.997], [2.386, 0.466, 9.55], [8.705, 7.396, 9.718], [9.706, 1.882, 7.717], [1.355, 1.163, 10.572], [10.283, 4.228, 14.16], [7.36, 8.001, 13.014], [5.014, 4.557, 7.512], [4.626, 2.113, 10.108], [10.426, 5.354, 6.381], [1.465, 5.712, 5.929], [3.672, 8.812, 15.139], [2.109, 9.4, 9.199], [2.702, 5.34, 8.207], [8.649, 4.281, 10.092], [10.083, 3.88, 5.825], [10.096, 2.522, 12.102], [9.359, 0.531, 8.552], [7.016, 2.098, 5.702], [4.957, 0.007, 5.803], [5.346, 5.989, 5.253], [6.513, 0.741, 8.172], [1.21, 9.049, 7.835], [5.143, 7.518, 5.863], [9.977, 2.309, 6.171], [8.982, 5.555, 12.389], [8.998, 10.191, 12.742], [0.304, 1.657, 14.49], [9.336, 6.486, 5.886], [7.905, 10.429, 8.19], [3.792, 0.73, 10.298], [2.366, 6.455, 7.08], [0.948, 1.643, 5.836], [6.604, 10.028, 11.602], [6.053, 1.484, 9.579], [7.331, 5.355, 6.951], [10.256, 6.899, 14.365], [8.602, 1.874, 5.362], [3.924, 3.266, 9.241], [1.222, 7.476, 7.625], [6.362, 3.542, 5.302], [3.753, 7.246, 6.726], [2.174, 0.802, 6.516], [7.948, 5.269, 11.221], [5.979, 4.816, 6.232], [10.334, 9.829, 8.111], [5.356, 10.391, 7.401], [4.13, 4.898, 8.828], [1.809, 9.721, 6.488], [6.66, 4.458, 11.741], [5.04, 4.546, 11.698], [3.577, 0.885, 5.695], [9.412, 1.243, 10.021], [10.028, 6.441, 10.054], [7.937, 9.189, 12.08], [8.545, 7.534, 8.081], [7.641, 5.613, 22.098], [7.608, 4.343, 18.696], [2.389, 6.732, 22.395], [2.362, 7.024, 20.362], [10.434, 4.217, 19.313], [9.391, 1.481, 22.396], [7.724, 1.455, 18.007], [7.639, 8.14, 21.906], [4.654, 9.53, 16.229], [4.139, 4.149, 23.495], [4.131, 2.892, 21.912], [5.89, 8.105, 23.858], [2.389, 1.484, 22.396], [6.007, 6.941, 20.245], [5.891, 6.731, 22.39], [4.138, 9.398, 23.493], [2.392, 5.298, 23.925], [0.152, 1.385, 17.935], [9.458, 9.409, 19.371], [0.636, 8.139, 21.909], [7.498, 8.35, 19.559], [0.66, 7.179, 16.18], [4.06, 8.365, 19.77], [5.892, 5.297, 23.919], [0.637, 2.89, 21.914], [2.382, 9.37, 19.373], [5.9, 0.268, 17.296], [5.89, 1.481, 22.395], [9.39, 2.854, 23.867], [2.387, 8.106, 23.864], [5.889, 0.045, 23.922], [2.39, 0.047, 23.923], [4.139, 0.366, 22.103], [7.639, 2.889, 21.911], [5.924, 1.818, 20.281], [9.334, 5.676, 18.597], [7.65, 2.566, 19.691], [0.709, 2.383, 19.602], [5.814, 5.739, 18.49], [5.534, 5.324, 16.465], [7.586, 6.895, 18.14], [0.639, 9.394, 23.494], [7.64, 9.394, 23.492], [9.39, 0.044, 23.923], [3.642, 3.494, 15.008], [0.583, 7.154, 18.262], [4.704, 4.328, 19.253], [9.302, 10.396, 17.663], [9.332, 6.958, 20.237], [7.64, 0.364, 22.105], [4.002, 2.464, 19.577], [4.033, 5.395, 15.125], [9.389, 8.102, 23.861], [0.77, 8.349, 19.841], [2.319, 3.188, 18.599], [7.641, 4.147, 23.491], [4.289, 7.067, 18.287], [9.389, 5.296, 23.921], [4.51, 1.445, 18.017], [0.64, 4.146, 23.498], [2.376, 1.487, 20.372], [5.889, 2.857, 23.863], [5.751, 9.439, 19.425], [0.64, 0.363, 22.104], [0.642, 5.611, 22.105], [2.388, 2.856, 23.868], [9.392, 6.73, 22.392], [4.131, 8.141, 21.909], [9.341, 1.706, 20.3], [4.139, 5.615, 22.104], [8.269, 2.561, 13.943], [7.489, 9.402, 17.532], [4.451, 1.443, 14.213], [6.218, 1.284, 15.676], [7.074, 7.631, 15.517], [7.321, 3.441, 16.017], [2.307, 5.828, 16.049], [10.006, 5.512, 16.748], [3.502, 9.753, 13.801], [10.062, 9.081, 16.346], [7.623, 1.664, 11.829], [2.146, 8.501, 15.612], [0.428, 9.8, 14.075], [4.485, 7.448, 14.673], [1.336, 3.241, 16.211], [4.913, 8.178, 12.097], [2.438, 5.493, 18.616], [7.96, 5.514, 14.823]]}, "structure_after_r2SCAN": {"cell_angstrom": [10.5, 10.5, 29.0], "elements": "O O O O Si O O Si Si Si O O Si O O O O Si Si O O O O O Si Si O Si O O O O O Si Si Si O Si Si Si Si O O O O O O Si O O O O O O O O O O Si Si Si O O Si O O Si O O O Si O O O Hf O O Hf O O O Hf O O Hf O Hf Hf O O O O Hf Hf Hf O O O Hf Hf O O O O O O O Hf Hf Hf Hf O O Hf Hf O O O O Hf O O Hf Hf O Hf O Hf O O O Hf O O O O O O Hf O O O O O Sr O Sr Sr O O O O Sr O Sr O Ba Ba Sr O", "tags": "0100101111100111011011101001101010000000011100100110101000010000011011102121121212222122211211122112222222111111122211111211211212121212222212111111111111111111", "positions_angstrom": [[6.782, 2.084, 7.315], [8.868, 8.747, 10.567], [2.41, 1.189, 8.112], [6.141, 0.869, 5.075], [10.399, 2.684, 13.683], [6.708, 7.78, 6.343], [7.462, 6.6, 10.295], [0.022, 2.156, 10.644], [10.047, 4.867, 9.522], [9.545, 5.576, 13.765], [4.415, 5.365, 12.882], [4.824, 8.987, 5.196], [7.979, 6.825, 6.761], [4.822, 2.947, 11.547], [4.675, 5.47, 10.251], [0.47, 3.599, 10.0], [10.348, 5.186, 7.997], [2.373, 0.489, 9.564], [8.775, 7.409, 9.704], [9.706, 1.882, 7.717], [1.297, 1.152, 10.566], [10.646, 4.315, 13.818], [7.467, 7.88, 12.832], [5.014, 4.557, 7.512], [4.648, 2.134, 10.124], [10.426, 5.354, 6.381], [1.465, 5.712, 5.929], [3.833, 8.898, 14.908], [2.115, 9.414, 9.194], [2.702, 5.34, 8.207], [8.559, 4.334, 9.945], [10.083, 3.88, 5.825], [9.954, 2.41, 12.112], [9.359, 0.531, 8.552], [7.016, 2.098, 5.702], [4.957, 0.007, 5.803], [5.346, 5.989, 5.253], [6.513, 0.741, 8.172], [1.21, 9.049, 7.835], [5.143, 7.518, 5.863], [9.977, 2.309, 6.171], [9.114, 5.502, 12.185], [9.096, 10.053, 12.879], [1.215, 1.853, 14.091], [9.336, 6.486, 5.886], [7.905, 10.429, 8.19], [3.762, 0.776, 10.322], [2.366, 6.455, 7.08], [0.948, 1.643, 5.836], [6.777, 10.047, 11.618], [6.02, 1.462, 9.56], [7.331, 5.355, 6.951], [10.372, 6.945, 14.139], [8.602, 1.874, 5.362], [3.918, 3.275, 9.24], [1.222, 7.476, 7.625], [6.362, 3.542, 5.302], [3.753, 7.246, 6.726], [2.174, 0.802, 6.516], [7.939, 5.284, 11.14], [5.979, 4.816, 6.232], [10.334, 9.829, 8.111], [5.356, 10.391, 7.401], [4.13, 4.898, 8.828], [1.809, 9.721, 6.488], [6.676, 4.552, 11.802], [5.059, 4.589, 11.673], [3.577, 0.885, 5.695], [9.356, 1.201, 10.018], [10.082, 6.446, 10.011], [8.071, 9.146, 12.028], [8.545, 7.534, 8.081], [7.817, 5.754, 21.813], [7.78, 4.472, 18.465], [2.566, 6.873, 22.11], [2.543, 7.202, 20.082], [10.612, 4.306, 18.954], [9.568, 1.621, 22.111], [7.849, 1.587, 17.7], [7.815, 8.28, 21.621], [4.684, 9.712, 16.044], [4.316, 4.289, 23.21], [4.307, 3.032, 21.627], [6.066, 8.245, 23.573], [2.565, 1.624, 22.111], [6.176, 7.096, 19.982], [6.068, 6.871, 22.105], [4.315, 9.538, 23.208], [2.568, 5.439, 23.64], [0.312, 1.526, 17.641], [9.614, 9.533, 19.035], [0.813, 8.279, 21.624], [7.697, 8.471, 19.34], [0.797, 7.329, 15.942], [4.242, 8.522, 19.482], [6.069, 5.437, 23.634], [0.814, 3.03, 21.629], [2.559, 9.506, 19.049], [6.144, 0.371, 16.931], [6.067, 1.622, 22.11], [9.567, 2.994, 23.582], [2.563, 8.246, 23.579], [6.066, 0.186, 23.636], [2.567, 0.188, 23.638], [4.315, 0.507, 21.818], [7.815, 3.029, 21.626], [6.098, 1.911, 19.983], [9.5, 5.814, 18.356], [7.815, 2.683, 19.434], [0.893, 2.468, 19.341], [5.996, 5.887, 18.249], [5.772, 5.525, 16.234], [7.775, 7.048, 17.91], [0.816, 9.535, 23.209], [7.817, 9.534, 23.207], [9.567, 0.184, 23.638], [3.729, 3.725, 15.086], [0.738, 7.255, 18.019], [4.9, 4.434, 18.958], [9.47, 10.546, 17.333], [9.507, 7.094, 19.98], [7.817, 0.505, 21.82], [4.201, 2.559, 19.246], [4.168, 5.557, 15.008], [9.565, 8.243, 23.576], [0.955, 8.5, 19.562], [2.499, 3.304, 18.353], [7.818, 4.288, 23.206], [4.455, 7.192, 18.038], [9.565, 5.437, 23.636], [4.753, 1.669, 17.578], [0.817, 4.286, 23.213], [2.58, 1.586, 20.074], [6.065, 2.997, 23.578], [5.974, 9.564, 19.047], [0.817, 0.503, 21.818], [0.818, 5.752, 21.82], [2.565, 2.996, 23.583], [9.568, 6.871, 22.107], [4.308, 8.282, 21.624], [9.506, 1.824, 20.01], [4.315, 5.756, 21.819], [9.115, 2.306, 14.592], [7.7, 9.541, 17.027], [3.806, 1.421, 14.947], [6.295, 1.348, 15.2], [7.358, 7.552, 15.252], [7.426, 3.509, 15.914], [2.426, 6.017, 15.903], [10.095, 5.669, 16.493], [3.607, 9.827, 13.583], [10.326, 9.238, 16.07], [7.5, 1.436, 12.899], [2.309, 8.6, 15.38], [0.789, 9.934, 13.79], [4.704, 7.586, 14.49], [1.262, 3.586, 16.166], [5.023, 8.279, 11.91], [2.637, 5.618, 18.415], [8.196, 5.354, 14.58]]}, "run_times": ["melt and quench of 2 cells with the learned potential PET-MAD, 64 runs (160 atoms): 2,636 to 7,212 s each on 4 vCPUs (AMD EPYC, Intel Xeon).", "r²SCAN relaxation, 127 runs (160 atoms): 93 to 1,221 s each on 16 vCPUs (AMD EPYC, Intel Xeon).", "HSE06 single point, 4 runs (160 atoms): 686 to 1,504 s each on 16 vCPUs (AMD EPYC, Intel Xeon)."]}